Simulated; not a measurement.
{"formula": "Mg4Ag3", "space_group": "R-3", "property": "electric field gradients and quadrupole couplings", "method": {"name": "r²SCAN", "program": "dft", "known_error": "In our tests on 74 crystals, 83 quadrupole couplings of various elements lay typically 10% from the measured ones, and within 25% four times in five, though small ones can be far off."}, "notes": ["The gradients are for atoms at rest. Vzz is the tensor's principal value of largest size. A coupling is the size of eQVzz/h, for the isotope's tabulated quadrupole moment Q (Stone, IAEA, INDC(NDS)-0833, 2021). A site's number counts its element's sites in the structure's order."], "caution": "Some of these results are doubtful; see the notes after them.", "values": {"sites": {"Mg1": {"Vzz_1e21_V_per_m2": -0.21, "asymmetry": 0.0, "Vzz_axis": "along c (towards a neighbouring Mg)", "isotope": "25Mg", "quadrupole_coupling_size_MHz": 1.01, "highest_NQR_line_MHz": 0.303}, "Mg2": {"Vzz_1e21_V_per_m2": 0.23, "asymmetry": 0.0, "Vzz_axis": "along c (towards a neighbouring Mg)", "isotope": "25Mg", "quadrupole_coupling_size_MHz": 1.1, "highest_NQR_line_MHz": 0.329}, "Mg3": {"Vzz_1e21_V_per_m2": 0.15, "asymmetry": 1.0, "isotope": "25Mg", "quadrupole_coupling_size_MHz": 0.724, "highest_NQR_line_MHz": 0.192}, "Ag": {"Vzz_1e21_V_per_m2": 0.57, "asymmetry": 0.89}}}, "structure": {"cell": {"a": 12.454, "c": 5.78}, "sites": [["Mg", "3a", 0, 0, 0], ["Mg", "3b", 0, 0, 0.5], ["Mg", "18f", 0.0505, 0.2478, 0.1749], ["Ag", "18f", 0.0492, 0.233, 0.6805]], "relaxed_in": "r²SCAN", "starting_structure": "a calculated one from the Alexandria database"}, "ground_state": {"method": "r²SCAN", "program": "dft", "energy_above_hull_meV_per_atom": 6, "magnetic_order": "none"}, "notes_on_the_results": {"notes": ["At Mg1, a coarser mesh of k-points changes the gradient by 6%.", "At Mg2, a coarser mesh of k-points changes the gradient by 6%.", "At Mg3, a coarser mesh of k-points changes the gradient by 13%.", "At Ag, a coarser mesh of k-points may change the gradient by up to a quarter, or by 0.04 × 10²¹ V/m² where it is small.", "Where the asymmetry is near 1, Vzz's sign and axis say little."]}, "run_times": {"this_property": ["r²SCAN single point with electric field gradients, 2 runs (14 atoms): 12 s (320 k-points) and 30 s (864 k-points) on 16 vCPUs (Intel Xeon)."]}}